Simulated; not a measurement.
{"formula": "BaBiO(BO3)", "space_group": "Pnma", "property": "Seebeck coefficient against doping and temperature", "of": {"carriers": "holes"}, "method": {"name": "Boltzmann equation at a constant relaxation time, on HSE06's bands with spin–orbit coupling, as our own script fitted them to its levels and r²SCAN's", "program": "The DFT code and BoltzTraP2 26.3.1", "known_error": "In our only tests with gaps over 1 eV in r²SCAN, on three oxides and TiCoSb, whose gaps reach 2.2 eV, it fell short of all 14 measured coefficients, typically by a third."}, "notes": ["BoltzTraP2 interpolated the bands from 250 k-points that symmetry leaves distinct, and misses further points near the edges by about 2 meV.", "Each mass is that of one parabolic band with as many holes and the same conductivity or Seebeck coefficient.", "The values without an axis are for grains of all orientations side by side.", "While one sign of carrier conducts, the coefficient depends on how the relaxation time changes with energy, and not on its length. The second set of values has scattering in proportion to the density of states, which in doped crystals missed measurements by more, nearly always falling short, and sometimes had the wrong sign.", "Doping only moves the Fermi level in the static crystal's bands, which is crude at 10²¹ per cm³. Phonon drag and polarons are left out, and whether the crystal can be so doped or so heated isn't calculated.", "The remaining notes are on the crystal's structure and ground state.", "With spin–orbit coupling a gap in r²SCAN is usually too narrow, so it needn't be nearer the real one than the gap without."], "caution": "Some of these results are doubtful; see the notes after them.", "values": {"net_doping_per_cm3": [1e+18, 1e+19, 1e+20, 1e+21], "seebeck_coefficient_microvolt_per_K": {"300 K": [744, 545, 348, 152], "600 K": [790, 591, 393, 192], "900 K": [812, 614, 415, 215]}, "seebeck_coefficient_with_scattering_by_density_of_states_microvolt_per_K": {"300 K": [708, 510, 316, 139], "600 K": [773, 574, 376, 178], "900 K": [801, 602, 404, 204]}, "seebeck_coefficient_by_axis_microvolt_per_K": {"a": {"300 K": [705, 507, 310, 122], "600 K": [768, 570, 372, 175], "900 K": [802, 603, 405, 206]}, "b": {"300 K": [752, 554, 356, 156], "600 K": [793, 594, 396, 194], "900 K": [813, 615, 416, 215]}, "c": {"300 K": [703, 505, 308, 128], "600 K": [778, 580, 382, 188], "900 K": [819, 621, 423, 227]}}, "conductivity_over_relaxation_time_1e18_per_ohm_m_s": {"300 K": [0.0097, 0.097, 0.96, 9.2], "600 K": [0.0078, 0.078, 0.77, 7.2], "900 K": [0.0061, 0.061, 0.6, 5.7]}, "conductivity_over_relaxation_time_by_axis_1e18_per_ohm_m_s": {"a": {"300 K": [0.0036, 0.036, 0.35, 2.8], "600 K": [0.0023, 0.023, 0.22, 2.0], "900 K": [0.0016, 0.016, 0.16, 1.5]}, "b": {"300 K": [0.024, 0.24, 2.4, 23], "600 K": [0.02, 0.2, 2.0, 19], "900 K": [0.016, 0.16, 1.6, 15]}, "c": {"300 K": [0.0018, 0.017, 0.17, 1.3], "600 K": [0.0011, 0.011, 0.11, 1.0], "900 K": [0.00088, 0.0088, 0.088, 0.81]}}, "fermi_level_below_the_valence_band_top_eV": {"300 K": [-0.16, -0.1, -0.04, 0.03], "600 K": [-0.38, -0.26, -0.14, -0.01], "900 K": [-0.61, -0.43, -0.25, -0.06]}, "conductivity_mass_in_electron_masses": {"300 K": [2.9, 2.9, 2.9, 3.1], "600 K": [3.6, 3.6, 3.7, 3.9], "900 K": [4.6, 4.6, 4.7, 5.0]}, "seebeck_mass_in_electron_masses": {"300 K": [6.9, 6.9, 6.9, 6.2], "600 K": [5.0, 5.0, 4.9, 4.5], "900 K": [3.9, 3.9, 3.9, 3.6]}, "highest_power_factor_over_relaxation_time_1e10_W_per_m_K2_s": {"300 K": 22, "600 K": 27, "900 K": 26}, "doping_at_that_power_factor_per_cm3": {"300 K": 7e+20, "600 K": 1e+21, "900 K": 1e+21}, "seebeck_coefficient_at_that_power_factor_microvolt_per_K": {"300 K": 178, "600 K": 192, "900 K": 215}, "gap_of_these_bands_eV": 4.73}, "structure": {"cell": {"a": 8.648, "b": 5.15, "c": 9.715}, "sites": [["Ba", "4c", 0.0069, 0.25, 0.184], ["Bi", "4c", 0.1936, 0.25, 0.562], ["B", "4c", 0.2987, 0.25, 0.9429], ["O", "4c", 0.311, 0.25, 0.0853], ["O", "4c", 0.4241, 0.25, 0.5839], ["O", "8d", 0.2066, 0.5141, 0.3771]], "relaxed_in": "r²SCAN", "starting_structure": "a calculated one from the Materials Project"}, "ground_state": {"method": "r²SCAN", "program": "dft", "energy_above_hull_meV_per_atom": 0, "magnetic_order": "none"}, "notes_on_the_results": {"notes": ["The bands are r²SCAN's, corrected by a fit to HSE06's own levels at 48 k-points. Near the edges the fit misses a point that is left out of it by about 8 meV, on average.", "The bands have a gap of 4.73 eV, against a gap of 3.94 eV in r²SCAN with spin–orbit coupling.", "Within 0.3 eV of their top, the valence bands have maxima at a point near k = (0.44, 0.46, 0) (one valley), at the zone-boundary point k = (0.5, 0.5, 0) (one valley, shared by 3 bands, 0.01 eV lower) and at a point near k = (0, 0.38, 0.14) (4 valleys, 0.16 eV lower). Here k is in the reciprocal axes of the conventional cell. Near the valence band's top the fit misses one of HSE06's own levels by 49 meV, so a valley there may be only the fit's, and the holes' masses and coefficients may be well off. Valleys with a barrier of under 15 meV between them count as one.", "The highest power factor is sought among the dopings of 10¹⁷ to 10²¹ per cm³ that give the coefficient the carriers' own sign, and leave the Fermi level within 0.5 eV of the gap. At 600 and 900 K it is still rising at one of those limits.", "The remaining notes are on the crystal's structure and ground state.", "Without spin–orbit coupling, a wide gap in r²SCAN of an oxide of Bi is typically within about 10% of the measured edge of absorption."]}, "run_times": {"this_property": ["r²SCAN+SOC single point with band energies, 8 runs (28 atoms, 24 k-points): from 20 s (bands at 6 k-points) to 77 s (bands at 59 k-points) on 16 vCPUs (AMD EPYC), summing to 6.2 min.", "Gaussian-process model of a hybrid's correction to the bands, 4 runs: 2 to 3 s each on 4 vCPUs (AMD EPYC), summing to 10 s.", "HSE06+SOC single point with band energies, 4 runs (28 atoms, 8 k-points, light settings): from 1.9 min (bands at 12 k-points) to 2.2 min (bands at 9 k-points) on 32 vCPUs (AMD EPYC), summing to 8.2 min.", "BoltzTraP2, band interpolation and Boltzmann transport (28 atoms, 20 bands, 250 irreducible k-points): 4 s on 4 vCPUs (AMD EPYC).", "BoltzTraP2, band interpolation and search for valleys (28 atoms, 20 bands, 250 irreducible k-points): 3 s on 4 vCPUs (AMD EPYC).", "Together these used 6.1 vCPU-hours."]}}